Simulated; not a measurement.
{"case": "C in place of Sb at the interface of InAs on GaSb(001)", "method": "The results below are calculated by density functional theory, and not measured. Each follows the name of its functional. The learned potential PET-MAD relaxed 54 starting structures. From its lowest and displacements of the best, r²SCAN in our DFT code (PAW, 500 eV, Gaussian smearing of 0.1 eV) relaxed 12 to 0.02 eV/Å on a shifted 3×3 k-mesh, and gave the listed sites' values on 7×7. The cell keeps the clean superlattice's size. HSE06, also in our DFT code, ran on the whole cell at r²SCAN's structures. Its value is its difference from r²SCAN on 2×2, added to r²SCAN's. Taking that on 2×2 with another shift instead moves the energies and shifts that are given by up to 0.05 eV. Band edges are the bulk crystal's in the same functional, placed in the cell by the potential at its atoms. A site has spin only where a moment is given. Nothing has spin–orbit coupling.", "check_against_measurements": "Eight partition energies, of B, P and As between Si or Ge and SiGe and of Be and Zn at junctions on GaAs and InP, were compared with values worked out from measured concentrations, after scaling to the measured alloy where that differed. r²SCAN had the preferred side right in all eight and missed them by 0.05 eV (root mean square), and HSE06 by 0.07 eV, against 0.12 eV for guessing no preference. Arsenic was tested only against Ge, and the values on Si are means over two ordered alloys, of which that with 25% Ge gave P no preference. No measurement tested the segregation energies to the interface itself, the shifts, the offsets, any interstitial, any other dopant or host, or any other sort of junction.", "numerical_checks": "In 13 cases at such junctions, r²SCAN single points in VASP came within 0.02 eV of our DFT code's for one segregation energy each and any shift, and a finer k-mesh moved those by up to 0.02 eV. A longer search found no lower site for that energy. In eight more, with Li, Na, Cu, Br, Tl, Pb, Sc and Cd, r²SCAN in VASP came within 0.03 eV.", "limits": "This is one ordered interface at 0 K, with one dopant atom in each cell. It has no steps, dislocations, vacancies, clusters or second phases, which can dominate a real sample, and nothing tests whether so much of the dopant would dissolve.", "interface": "Calculated figures here are r²SCAN's, unless another method is named. The cell is a coherent (001) superlattice of 32 Å of GaSb and 29 Å of InAs, in the zinc-blende structure, at r²SCAN's lattice constant of GaSb (a = 6.132 Å). The InAs is stretched by 0.4% in the plane. Both interfaces have In–Sb bonds. In r²SCAN the clean cell has no gap on a k-mesh through Γ, so a small shift of the bands can move charge between the layers. The atoms and the period were relaxed in r²SCAN from the ideal lattice's sites. No intermixed or stepped interface was tried, and there are no dislocations.", "definitions": "The segregation energy is that of the cell with C on the lowest site found at the interface, less that with it on the lowest found in one side's interior, both in place of Sb. It is negative where the dopant prefers the interface, which reaches from about 4.1 Å under the boundary to 3.2 Å over it. The boundary is the height at which GaSb, below, meets InAs. The energies in sites count from that lowest site at the interface. Every cell is neutral and has one dopant, so in an interior too the dopants form a sheet. Its carriers can pass to the other side, 1 to 2 nm away, so that reference isn't a bulk crystal's at a set Fermi level. The shift is the rise that the dopant gives to the bands of InAs against those of GaSb, from the electrostatic potential at each side's deep atoms, followed along its slope to the boundary. Only one of the cell's two interfaces is doped. An offset is the edge of InAs less that of GaSb. It wasn't tried in place of Ga, In or As or as an interstitial, where it may lie lower.", "warnings": ["There is no value at a lower density, so how far the results are from a lone dopant's is untested."], "dopant_density_in_1e14_per_cm2": 1.33, "segregation_energy_eV": {"from the interior of GaSb": {"r2SCAN": -0.12, "HSE06": -0.08}}, "band_offset_shift_eV": {"r2SCAN": null, "HSE06": null}, "lowest_site_at_the_interface": {"relaxed_in": "r2SCAN", "place": "the first atomic layer of GaSb", "sort": "in place of Sb", "height_over_the_boundary_A": -0.9, "neighbours": "2 Ga at 2.05 Å and 2 In at 2.27 Å", "replaces_atom": 81}, "band_offsets_eV": {"r2SCAN": {"clean": {"valence": -0.4, "conduction": -0.77}}, "HSE06": {"clean": {"valence": -0.42, "conduction": -0.87}}}, "sites": [{"relaxed_in": "r2SCAN", "place": "the interior of GaSb", "sort": "in place of Sb", "height_over_the_boundary_A": -16.2, "neighbours": "4 Ga at 2.08 Å", "replaces_atom": 41, "counts_as_the_interface": false, "energy_eV": {"r2SCAN": 0.12, "HSE06": 0.08}}, {"relaxed_in": "r2SCAN", "place": "the seventh atomic layer of GaSb", "sort": "in place of Sb", "height_over_the_boundary_A": -10.0, "neighbours": "4 Ga at 2.08 Å", "replaces_atom": 57, "counts_as_the_interface": false, "energy_eV": {"r2SCAN": 0.12}}, {"relaxed_in": "r2SCAN", "place": "the third atomic layer of GaSb", "sort": "in place of Sb", "height_over_the_boundary_A": -4.0, "neighbours": "4 Ga at 2.08 Å", "replaces_atom": 73, "counts_as_the_interface": true, "energy_eV": {"r2SCAN": 0.11, "HSE06": 0.07}, "band_offset_shift_eV": {"r2SCAN": null, "HSE06": null}}, {"relaxed_in": "r2SCAN", "place": "the first atomic layer of GaSb", "sort": "in place of Sb", "height_over_the_boundary_A": -0.9, "neighbours": "2 Ga at 2.05 Å and 2 In at 2.27 Å", "replaces_atom": 81, "counts_as_the_interface": true, "energy_eV": {"r2SCAN": 0.0, "HSE06": 0.0}, "band_offset_shift_eV": {"r2SCAN": null, "HSE06": null}}], "change_in_an_electrons_potential_energy": {"about": "In r²SCAN, with the dopant on that lowest site: the median over the other atoms in slices of 4 Å, against the deep atoms of GaSb.", "height_over_the_boundary_A": [-30, -26, -22, -18, -14, -10, -6, -3, 2, 6, 10, 14, 18, 22, 26, 28], "eV": [-0.03, -0.04, -0.03, -0.02, 0.01, 0.05, 0.14, 0.27, 0.36, 0.28, 0.22, 0.16, 0.12, 0.06, 0.02, -0.01]}, "why_null": ["For r²SCAN's shift, HSE06's shift and a shift in sites: the doped cell has a partly filled band or bent bands, so that the shift depends on where it's read."], "structures": {"about": "Cartesian positions in Å, both relaxed in r²SCAN. The doped one has the lowest site at the interface, and began from PET-MAD's relaxed structure. Atoms count from 1.", "cell": [[8.672, 0.0, 0.0], [0.0, 8.672, 0.0], [0.0, 0.0, 61.5355]], "boundary_z": 32.34, "clean": ["Sb -0.001 2.169 0.822", "Sb -0.002 6.504 0.822", "Sb 4.335 2.169 0.822", "Sb 4.335 6.505 0.823", "Ga -0.002 0.000 2.342", "Ga -0.001 4.337 2.342", "Ga 4.335 0.001 2.343", "Ga 4.334 4.337 2.342", "Sb 2.166 0.001 3.878", "Sb 2.167 4.337 3.879", "Sb 6.503 0.001 3.879", "Sb 6.503 4.337 3.878", "Ga 2.166 2.169 5.411", "Ga 2.167 6.505 5.411", "Ga 6.503 2.169 5.411", "Ga 6.502 6.505 5.411", "Sb -0.001 2.169 6.945", "Sb -0.001 6.505 6.944", "Sb 4.335 2.169 6.944", "Sb 4.335 6.505 6.945", "Ga -0.001 0.001 8.478", "Ga -0.001 4.337 8.478", "Ga 4.335 0.001 8.478", "Ga 4.335 4.337 8.478", "Sb 2.167 0.001 10.011", "Sb 2.167 4.337 10.012", "Sb 6.503 0.001 10.012", "Sb 6.503 4.337 10.011", "Ga 2.167 2.169 11.545", "Ga 2.167 6.505 11.545", "Ga 6.503 2.169 11.545", "Ga 6.503 6.505 11.545", "Sb -0.001 2.169 13.078", "Sb -0.001 6.505 13.078", "Sb 4.335 2.169 13.078", "Sb 4.335 6.505 13.078", "Ga -0.001 0.001 14.612", "Ga -0.001 4.337 14.612", "Ga 4.335 0.001 14.612", "Ga 4.335 4.337 14.612", "Sb 2.167 0.001 16.145", "Sb 2.167 4.337 16.145", "Sb 6.503 0.001 16.145", "Sb 6.503 4.336 16.145", "Ga 2.167 2.169 17.678", "Ga 2.167 6.505 17.678", "Ga 6.503 2.168 17.679", "Ga 6.503 6.504 17.678", "Sb 0.000 2.168 19.212", "Sb -0.001 6.504 19.212", "Sb 4.335 2.168 19.212", "Sb 4.335 6.504 19.212", "Ga 0.000 0.000 20.745", "Ga 0.000 4.336 20.745", "Ga 4.336 0.000 20.745", "Ga 4.336 4.336 20.745", "Sb 2.168 0.000 22.279", "Sb 2.168 4.336 22.279", "Sb 6.504 0.000 22.279", "Sb 6.504 4.336 22.279", "Ga 2.168 2.168 23.812", "Ga 2.168 6.504 23.812", "Ga 6.504 2.168 23.812", "Ga 6.504 6.504 23.812", "Sb 0.000 2.168 25.345", "Sb 0.000 6.504 25.345", "Sb 4.336 2.168 25.345", "Sb 4.336 6.504 25.345", "Ga 0.000 0.000 26.879", "Ga 0.000 4.336 26.879", "Ga 4.336 0.000 26.879", "Ga 4.336 4.336 26.879", "Sb 2.168 0.000 28.411", "Sb 2.168 4.336 28.412", "Sb 6.504 0.000 28.412", "Sb 6.504 4.336 28.412", "Ga 2.168 2.168 29.947", "Ga 2.168 6.504 29.948", "Ga 6.504 2.168 29.948", "Ga 6.504 6.504 29.948", "Sb 0.000 2.168 31.468", "Sb 0.000 6.504 31.467", "Sb 4.336 2.168 31.467", "Sb 4.336 6.504 31.468", "In 0.000 0.000 33.227", "In 0.000 4.336 33.226", "In 4.336 0.000 33.226", "In 4.335 4.336 33.227", "As 2.168 0.000 34.748", "As 2.167 4.336 34.749", "As 6.504 0.000 34.748", "As 6.504 4.336 34.748", "In 2.168 2.168 36.273", "In 2.168 6.504 36.273", "In 6.504 2.168 36.272", "In 6.503 6.504 36.273", "As -0.001 2.168 37.792", "As 0.000 6.504 37.792", "As 4.336 2.167 37.792", "As 4.336 6.504 37.792", "In 0.000 0.000 39.313", "In -0.001 4.336 39.313", "In 4.336 0.000 39.313", "In 4.336 4.335 39.313", "As 2.168 0.000 40.833", "As 2.168 4.335 40.833", "As 6.504 0.000 40.833", "As 6.503 4.336 40.833", "In 2.168 2.168 42.353", "In 2.168 6.503 42.353", "In 6.504 2.168 42.353", "In 6.504 6.504 42.353", "As 0.000 2.167 43.873", "As 0.000 6.503 43.873", "As 4.336 2.168 43.873", "As 4.336 6.504 43.873", "In 0.000 -0.001 45.393", "In 0.000 4.335 45.392", "In 4.336 0.000 45.393", "In 4.336 4.336 45.393", "As 2.168 0.000 46.912", "As 2.168 4.336 46.913", "As 6.504 0.000 46.913", "As 6.504 4.335 46.912", "In 2.168 2.168 48.432", "In 2.168 6.504 48.433", "In 6.504 2.168 48.433", "In 6.504 6.503 48.432", "As 0.000 2.167 49.952", "As -0.001 6.504 49.952", "As 4.336 2.168 49.952", "As 4.336 6.504 49.953", "In 0.000 -0.001 51.473", "In 0.000 4.336 51.472", "In 4.336 0.000 51.472", "In 4.335 4.336 51.473", "As 2.168 0.000 52.992", "As 2.167 4.336 52.993", "As 6.503 0.000 52.992", "As 6.504 4.336 52.992", "In 2.167 2.167 54.512", "In 2.168 6.504 54.512", "In 6.504 2.168 54.512", "In 6.503 6.504 54.512", "As -0.001 2.168 56.033", "As -0.001 6.504 56.033", "As 4.335 2.168 56.033", "As 4.335 6.504 56.033", "In -0.001 -0.001 57.552", "In -0.001 4.336 57.552", "In 4.335 0.000 57.552", "In 4.334 4.336 57.552", "As 2.167 0.000 59.077", "As 2.167 4.336 59.078", "As 6.503 0.000 59.077", "As 6.503 4.336 59.076", "In 2.167 2.168 60.599", "In 2.167 6.504 60.599", "In 6.503 2.168 60.599", "In 6.502 6.503 60.598"], "doped": ["Sb -0.005 2.166 0.831", "Sb -0.005 6.502 0.831", "Sb 4.331 2.166 0.832", "Sb 4.331 6.502 0.831", "Ga -0.004 -0.002 2.361", "Ga -0.004 4.334 2.361", "Ga 4.332 -0.002 2.361", "Ga 4.332 4.334 2.361", "Sb 2.164 -0.002 3.910", "Sb 2.164 4.334 3.910", "Sb 6.501 -0.002 3.910", "Sb 6.501 4.334 3.910", "Ga 2.166 2.166 5.452", "Ga 2.166 6.502 5.452", "Ga 6.502 2.166 5.452", "Ga 6.502 6.502 5.452", "Sb -0.002 2.167 6.999", "Sb -0.002 6.503 6.998", "Sb 4.334 2.167 6.998", "Sb 4.334 6.503 6.997", "Ga 0.000 -0.002 8.542", "Ga 0.000 4.335 8.542", "Ga 4.336 -0.001 8.540", "Ga 4.336 4.335 8.540", "Sb 2.168 -0.001 10.086", "Sb 2.168 4.336 10.086", "Sb 6.503 -0.001 10.086", "Sb 6.503 4.337 10.086", "Ga 2.170 2.168 11.628", "Ga 2.171 6.504 11.631", "Ga 6.504 2.168 11.628", "Ga 6.503 6.504 11.631", "Sb 0.001 2.169 13.170", "Sb 0.001 6.505 13.172", "Sb 4.337 2.169 13.173", "Sb 4.337 6.505 13.179", "Ga 0.002 0.002 14.713", "Ga 0.002 4.336 14.713", "Ga 4.338 0.004 14.721", "Ga 4.338 4.334 14.721", "Sb 2.166 0.006 16.261", "Sb 2.167 4.335 16.261", "Sb 6.509 0.006 16.261", "Sb 6.510 4.335 16.261", "Ga 2.162 2.171 17.812", "Ga 2.168 6.507 17.798", "Ga 6.516 2.171 17.811", "Ga 6.509 6.507 17.798", "Sb 0.003 2.172 19.373", "Sb 0.003 6.508 19.344", "Sb 4.339 2.172 19.340", "Sb 4.339 6.508 19.334", "Ga 0.004 -0.012 20.907", "Ga 0.004 4.356 20.908", "Ga 4.340 0.002 20.877", "Ga 4.339 4.342 20.877", "Sb 2.187 -0.010 22.432", "Sb 2.187 4.354 22.433", "Sb 6.493 -0.010 22.432", "Sb 6.492 4.354 22.433", "Ga 2.174 2.172 23.950", "Ga 2.218 6.508 24.007", "Ga 6.505 2.172 23.949", "Ga 6.462 6.508 24.007", "Sb 0.004 2.172 25.466", "Sb 0.004 6.508 25.465", "Sb 4.340 2.172 25.483", "Sb 4.340 6.508 25.637", "Ga 0.005 -0.004 26.998", "Ga 0.005 4.348 26.997", "Ga 4.342 0.089 27.133", "Ga 4.342 4.255 27.132", "Sb 2.110 0.085 28.593", "Sb 2.110 4.253 28.592", "Sb 6.574 0.084 28.593", "Sb 6.573 4.254 28.592", "Ga 1.701 2.169 30.316", "Ga 2.139 6.504 29.991", "Ga 6.981 2.169 30.315", "Ga 6.537 6.504 29.995", "C 0.003 2.169 31.466", "Sb 0.004 6.504 31.521", "Sb 4.340 2.168 31.351", "Sb 4.338 6.504 31.466", "In 0.005 0.367 32.840", "In 0.004 3.971 32.841", "In 4.341 0.069 33.194", "In 4.341 4.265 33.194", "As 2.081 0.053 34.547", "As 2.081 4.278 34.548", "As 6.601 0.052 34.548", "As 6.600 4.279 34.548", "In 2.166 2.165 36.136", "In 2.097 6.501 36.020", "In 6.509 2.165 36.136", "In 6.578 6.501 36.021", "As 0.001 2.165 37.669", "As 0.002 6.500 37.642", "As 4.337 2.164 37.647", "As 4.338 6.500 37.504", "In 0.000 -0.008 39.170", "In 0.000 4.336 39.170", "In 4.336 -0.044 39.112", "In 4.336 4.371 39.112", "As 2.183 -0.018 40.677", "As 2.184 4.345 40.677", "As 6.488 -0.017 40.677", "As 6.488 4.345 40.677", "In 2.181 2.164 42.190", "In 2.170 6.499 42.217", "In 6.488 2.164 42.191", "In 6.498 6.500 42.217", "As -0.002 2.164 43.716", "As -0.002 6.500 43.744", "As 4.334 2.164 43.744", "As 4.334 6.500 43.754", "In -0.004 0.004 45.260", "In -0.003 4.324 45.260", "In 4.332 -0.002 45.274", "In 4.333 4.330 45.274", "As 2.160 -0.001 46.802", "As 2.161 4.330 46.802", "As 6.504 -0.001 46.802", "As 6.504 4.330 46.802", "In 2.162 2.165 48.333", "In 2.161 6.500 48.327", "In 6.500 2.164 48.333", "In 6.502 6.500 48.327", "As -0.005 2.165 49.868", "As -0.005 6.501 49.866", "As 4.331 2.165 49.865", "As 4.331 6.501 49.860", "In -0.006 -0.003 51.395", "In -0.006 4.334 51.394", "In 4.330 -0.004 51.392", "In 4.330 4.335 51.391", "As 2.162 -0.003 52.928", "As 2.163 4.334 52.928", "As 6.497 -0.003 52.928", "As 6.497 4.334 52.928", "In 2.161 2.166 54.456", "In 2.162 6.502 54.457", "In 6.496 2.166 54.456", "In 6.497 6.501 54.457", "As -0.007 2.166 55.992", "As -0.007 6.502 55.993", "As 4.329 2.166 55.993", "As 4.329 6.502 55.994", "In -0.006 -0.002 57.521", "In -0.007 4.334 57.521", "In 4.329 -0.002 57.522", "In 4.329 4.334 57.522", "As 2.161 -0.001 59.062", "As 2.161 4.335 59.062", "As 6.498 -0.002 59.062", "As 6.498 4.334 59.062", "In 2.163 2.167 60.593", "In 2.163 6.503 60.593", "In 6.499 2.166 60.593", "In 6.499 6.502 60.593"]}, "run_times": ["r²SCAN relaxation in our DFT code, 13 runs (160 atoms): 428 to 1,001 s each on 16 vCPUs (AMD EPYC).", "search of the dopant's sites with the learned potential PET-MAD (160 atoms): 113 s on 16 vCPUs (Intel Xeon).", "r²SCAN single point in our DFT code, 4 runs (160 atoms): 306 to 327 s each on 32 vCPUs (AMD EPYC).", "r²SCAN single point in our DFT code, 5 runs (160 atoms): 443 to 941 s each on 60 vCPUs (AMD EPYC, Intel Xeon).", "HSE06 single point in our DFT code, 8 runs (160 atoms): 280 to 508 s each on 60 vCPUs (Intel Xeon).", "r²SCAN single point in our DFT code, 8 runs (160 atoms): 92 to 124 s each on 16 vCPUs (AMD EPYC).", "r²SCAN band edges of a bulk crystal in our DFT code, 4 runs (2 atoms): 5 to 9 s each on 16 vCPUs (AMD EPYC).", "HSE06 band edges of a bulk crystal in our DFT code, 2 runs (2 atoms): 11 to 12 s each on 16 vCPUs (AMD EPYC)."]}